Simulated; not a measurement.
{"material": "amorphous Ge₁₆Ag₁₃Te₄₂Se₂₉", "nominal_atomic_percent": {"Ag": 13.0, "Ge": 16.0, "Se": 29.0, "Te": 42.0}, "how_its_cells_were_made": "The learned potential PET-MAD-S 1.6 cooled 6 melts of about 100 atoms (starting temperature 900 to 1000 K) at 7.1 to 8 K/ps, under 1 GPa and with its pressure corrected to DFT's, to 45% of their starting temperature, and then to 300 K in a few ps. VASP, in r²SCAN+rVV10 without spin, then relaxed each glass's atoms and volume at 0 K. The melts were cooled under a load, which was chosen to bring six trial glasses near their measured densities. So fast a quench leaves more disorder than a real glass has, and the composition may really crystallise or unmix.", "cells": 6, "density": {"method": "The volume that VASP's r²SCAN+rVV10 gave after the learned potential's quench.", "known_error": "It was about 4% under the measured density in 32 chalcogenide glasses and films.", "g_per_cm3": 5.68}, "thermal_conductivity": {"method": "Calculated by the harmonic theory of Allen and Feldman, in r²SCAN+rVV10 without spin, by our plane-wave PAW DFT code. That relaxed each cell's atoms again at its volume, to 0.003 eV/Å, and found its force constants by perturbation theory, at 420 eV and Γ. They were interpolated to 4×4×4 wavevectors, with the long-ranged forces of the Born charges. Those forces are left out in cells 1, 3, 4, 5 and 6, where the filled and empty levels at that k-point, which may be a defect's, lie within 0.5 eV, and the levels there are smeared by 0.05 eV. A mode's diffusivity sums its couplings to the others by the heat flux, and we gave that sum's delta function a Gaussian's standard deviation of 0.3 to 0.33 meV, which is four spacings of the lower half of the modes. The modes have Bose–Einstein statistics, and the structure is frozen at every temperature. Anharmonicity, the long free paths of sound waves, any electrons' heat and a film's interfaces are left out.", "known_error": "It usually reads low, and it failed its check on changes. For about 35 chalcogenide glasses and films at room temperature, it gave a median of about 0.75 of the measured value, and 0.6 to 1.15 for eight in ten. Most bulk selenides read about 0.7, as did Ge₂Sb₂Te₅, the best-measured film, while one laboratory's films and two Te-rich glasses mostly read high. It followed the changes among bulk Ge–Ga–Se glasses, but among like tellurides it did worse than assuming none. Other temperatures are unchecked, and many such glasses soften or crystallise below 600 K.", "numerical_tests": "In tests on about ten chalcogenide cells, another k-point moved the value at 300 K by up to 4%, and the recommended 500 eV by about 1% at most. Leaving out the Born charges' forces lowered it by 2 to 6%. VASP's force constants, with our own sum, gave 7% more in one cell. Twice the atoms moved GeSe₂'s by −1 ± 3%.", "at_300_k_w_per_m_k": 0.145, "its_standard_error_over_the_cells": 0.003, "by_cell_at_300_k_w_per_m_k": {"1": 0.139, "2": 0.135, "3": 0.158, "4": 0.151, "5": 0.141, "6": 0.147}, "thermal_diffusivity_at_300_k_mm2_per_s": 0.108, "by_temperature_w_per_m_k": {"100 K": 0.136, "150 K": 0.142, "200 K": 0.144, "250 K": 0.145, "300 K": 0.145, "400 K": 0.146, "500 K": 0.146, "600 K": 0.146}}, "minimum_thermal_conductivity": {"method": "Cahill and Pohl's formula, for comparison, with the speeds of sound from Voigt's averages of VASP's r²SCAN+rVV10 elastic constants. For those a learned potential proposed how the ions follow a strain.", "known_error": "It reads high. For about 35 chalcogenides, the value at 300 K was a median 1.3 times the measured one, and 1.1 to 2.1 for eight in ten. Such cells' Young's moduli average about 14% under the measured ones, so the speeds are probably a little low.", "longitudinal_and_transverse_speeds_km_per_s": [2.4, 1.27], "at_300_k_w_per_m_k": 0.28, "at_high_temperature_w_per_m_k": 0.29}, "thermodynamics": {"method": "Our harmonic sums over the same r²SCAN+rVV10 modes of our DFT code, at constant volume.", "known_error": "They weren't checked against measurements. They leave out anharmonicity, expansion, the glass transition and the configurational entropy.", "heat_capacity_j_per_g_k": {"100 K": 0.191, "150 K": 0.216, "200 K": 0.227, "250 K": 0.233, "300 K": 0.236, "400 K": 0.24, "500 K": 0.241, "600 K": 0.242}, "vibrational_entropy_at_300_k_j_per_k_and_mole_of_atoms": 46.5, "zero_point_energy_mev_per_atom": 21.0}, "vibrations": {"method": "Our sums over the same harmonic r²SCAN+rVV10 modes and Allen–Feldman diffusivities of our DFT code, with the cells pooled. A participation ratio is 1 where all atoms share a mode's energy equally.", "known_error": "They weren't checked against measurements. In four cells of various glasses, VASP's wavenumbers agreed within about 5 cm⁻¹ (root mean square). So small a cell describes the lowest band poorly, and overstates a localised mode's participation ratio.", "columns": ["per cent of the modes", "their mean diffusivity in mm²/s", "per cent of the conductivity at 300 K", "their mean participation ratio at Γ", "per cent of the infrared intensity at Γ, by the Born charges of cell 2"], "by_wavenumber_per_cm": {"0 to 20": [2.9, 0.433, 11.8, 0.29, 0.4], "20 to 40": [11.8, 0.24, 27.0, 0.4, 3.2], "40 to 60": [14.2, 0.182, 24.5, 0.44, 4.4], "60 to 80": [12.6, 0.136, 16.1, 0.45, 6.4], "80 to 100": [11.4, 0.089, 9.5, 0.36, 9.5], "100 to 120": [9.3, 0.061, 5.2, 0.28, 8.8], "120 to 140": [7.2, 0.036, 2.4, 0.19, 5.4], "140 to 160": [6.2, 0.024, 1.4, 0.14, 6.7], "160 to 180": [5.5, 0.014, 0.7, 0.09, 11.5], "180 to 200": [3.6, 0.012, 0.4, 0.08, 9.3], "200 to 220": [3.9, 0.008, 0.3, 0.06, 6.4], "220 to 240": [3.3, 0.009, 0.3, 0.06, 8.8], "240 to 260": [3.3, 0.008, 0.2, 0.06, 9.5], "260 to 280": [2.9, 0.005, 0.1, 0.05, 4.0], "280 to 300": [1.8, 0.002, 0.0, 0.04, 4.2], "300 to 320": [0.3, 0.001, 0.0, 0.03, 1.6]}}, "run_times": ["r²SCAN+rVV10 relaxation, perturbation theory and Allen–Feldman sums in our DFT code, 5 runs (97 to 103 atoms): 3,416 to 4,335 s each on 16 vCPUs (AMD EPYC).", "r²SCAN+rVV10 relaxation, perturbation theory with a field and Allen–Feldman sums in our DFT code (103 atoms): 3,697 s on 16 vCPUs (AMD EPYC)."]}